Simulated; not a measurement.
{"material": "amorphous Ti₀.₇Zr₀.₃O₂ on 4H-SiC", "family": "amorphous insulators on GaN and silicon carbide", "design": {"channel": "4H-SiC", "host": "Ti", "guest": "Zr", "share": 0.3, "nitrogen": 0}, "what": "one cell of amorphous Ti₀.₇Zr₀.₃O₂", "formula": "Ti24Zr10O68", "method": "Quenched from the melt with the learned potential PET-MAD, which also gave the vibrations, and relaxed with its cell in r²SCAN (our DFT code). The gap with vibrations is from one snapshot, so its difference from the gap at rest is noisy. A gap is at Γ. It passes over one filled level for every 20 anions, and up to as many empty ones that are spread over fewer than ten atoms. The number of empty levels that are passed over is 1 in r²SCAN, 1 in HSE06, and in dielectric-dependent PBE0 1 at rest and 3 in the snapshot. So those four gaps may not all end on the same level. With 1 empty level passed over in each, and the same filled ones, the gaps would be 3.43, 4.61, 5.14 and 4.88 eV. Our DFT code is version 0.2.0, and VASP is version 6.6.1, in our patched build r10. PET-MAD gives forces in two ways, as the gradient of its energy and by a quicker direct prediction, which needn't agree with it. This cell was quenched with the gradient, and the glasses in the method's own check against measurements with the direct forces. The optical permittivity is from r²SCAN in VASP.", "check_against_measurements": {"summary": "Barriers for holes were compared with 18 photoemission values from three groups, mostly of simple oxides on GaN. A change of insulator within one group's values was 0.63 eV off, against 1.03 eV for predicting no change, but among the metal oxides alone it was hardly better than predicting no change. Barriers for electrons failed the same check (1.6 eV off, no better than no change), and oxynitrides, the interface's own dipole and the other properties are unchecked.", "properties": {"barrier for holes": {"bar": "missed, with an error in a change of 0.63 eV, where 0.5 was allowed and predicting no change gives 1.03", "least_change_taken_as_resolved": "0.65 eV"}}, "failed": {"barrier for electrons": "an error in a change of 1.63 eV, against a bar of 0.50 and 1.60 for predicting no change"}}, "known_limit": "Against 12 measured cases on GaN and SiC, ten of this method's conduction edges were within about 0.8 eV, as often high as low. MgO's was about 3 eV too low, and that of an oxide of Al and Ti 1.5 eV too high. So a change in the barrier for electrons between insulators was no better than predicting none.", "caveats": ["By our own rule, a cell is partly crystallised if its cations' strongest Bragg peak is over half a perfect crystal's. Glassy ones have 0.15 to 0.4 of it, and some lie between.", "The hybrid's gaps of these glasses can miss those of real films by about 2 eV either way. Silica's is 9.9 eV against a measured 8.9 (Afanas'ev and Stesmans, 2000), and MgO's barriers on GaN are 2.3 eV for holes and 0.1 for electrons, against a measured 1.2 and 2.8 (Supardan and colleagues, 2019)."], "quench_ps": 14.4, "partly_crystallised": false, "density_g_cm3": 3.737, "optical_permittivity_zz": 4.45, "gap_ev": {"r2scan": 3.43, "hse06": 4.613, "dielectric_dependent_pbe0": 5.136, "dielectric_dependent_pbe0_with_vibrations": 5.0}, "cations": {"Ti": {"anions_around": 5.042, "median_bond_angstrom": 1.897}, "Zr": {"anions_around": 6.1, "median_bond_angstrom": 2.098}}, "largest_force_left_ev_angstrom": 0.046, "structure_from_learned_potential": {"lattice_angstrom": [[11.186, 0.0, 0.0], [0.0, 11.186, 0.0], [0.0, 0.0, 11.186]], "sites_fractional": [["Ti", 0.2486, 0.7646, 0.5312], ["Ti", 0.0699, 0.5828, 0.1882], ["O", 0.8803, 0.3949, 0.3785], ["O", 0.3748, 0.4787, 0.4003], ["Zr", 0.0641, 0.4329, 0.9641], ["O", 0.5132, 0.4101, 0.6322], ["O", 0.2287, 0.1605, 0.5516], ["Ti", 0.9761, 0.0027, 0.9627], ["O", 0.9046, 0.3262, 0.9458], ["O", 0.3063, 0.2934, 0.2841], ["Ti", 0.43, 0.5274, 0.5481], ["O", 0.7558, 0.3033, 0.1672], ["O", 0.5122, 0.129, 0.257], ["Zr", 0.3401, 0.5283, 0.978], ["Zr", 0.6112, 0.7432, 0.3937], ["Ti", 0.8406, 0.3961, 0.5719], ["O", 0.5735, 0.5965, 0.5025], ["O", 0.0737, 0.7507, 0.1762], ["O", 0.6346, 0.3382, 0.9325], ["O", 0.9325, 0.2473, 0.6106], ["Ti", 0.4763, 0.5047, 0.2659], ["O", 0.9674, 0.0798, 0.4235], ["O", 0.4087, 0.4051, 0.8681], ["O", 0.6275, 0.0874, 0.9873], ["O", 0.3693, 0.6717, 0.5953], ["O", 0.9597, 0.7797, 0.5132], ["O", 0.0018, 0.4661, 0.5709], ["O", 0.5458, 0.9124, 0.4008], ["Ti", 0.5517, 0.3982, 0.806], ["O", 0.9226, 0.6303, 0.2806], ["Zr", 0.7547, 0.2349, 0.0055], ["Ti", 0.2429, 0.0367, 0.6564], ["O", 0.0312, 0.1216, 0.8723], ["Ti", 0.2837, 0.3166, 0.4515], ["Zr", 0.6914, 0.6473, 0.6653], ["O", 0.7979, 0.9388, 0.9091], ["O", 0.1037, 0.5128, 0.3323], ["O", 0.2586, 0.0588, 0.2547], ["O", 0.1214, 0.0106, 0.0458], ["Zr", 0.1393, 0.5115, 0.683], ["Ti", 0.9168, 0.2784, 0.7848], ["O", 0.5877, 0.8565, 0.0768], ["O", 0.7934, 0.1649, 0.8183], ["O", 0.5146, 0.6616, 0.2674], ["Ti", 0.7212, 0.942, 0.0654], ["O", 0.007, 0.8644, 0.8645], ["O", 0.1872, 0.8617, 0.6481], ["O", 0.5862, 0.9909, 0.7436], ["O", 0.1966, 0.5251, 0.8566], ["O", 0.1661, 0.2817, 0.0003], ["Ti", 0.6213, 0.0535, 0.3422], ["O", 0.4207, 0.935, 0.9074], ["Ti", 0.0195, 0.3553, 0.296], ["Ti", 0.5576, 0.2528, 0.5793], ["O", 0.6996, 0.3213, 0.5126], ["O", 0.2316, 0.8279, 0.3838], ["Ti", 0.9433, 0.7073, 0.8706], ["O", 0.428, 0.4644, 0.122], ["O", 0.5347, 0.2197, 0.7433], ["Ti", 0.4346, 0.8249, 0.0231], ["O", 0.8072, 0.7176, 0.7806], ["O", 0.3587, 0.1463, 0.0284], ["O", 0.1458, 0.64, 0.5356], ["O", 0.0017, 0.4291, 0.1484], ["O", 0.3152, 0.842, 0.1285], ["O", 0.6251, 0.8009, 0.5864], ["O", 0.1123, 0.2891, 0.4241], ["Ti", 0.0481, 0.1615, 0.528], ["Zr", 0.9979, 0.8616, 0.663], ["Ti", 0.5427, 0.9487, 0.5834], ["O", 0.19, 0.5344, 0.0843], ["O", 0.6054, 0.4189, 0.3088], ["O", 0.844, 0.9592, 0.665], ["O", 0.7691, 0.7788, 0.3381], ["O", 0.0713, 0.0389, 0.645], ["O", 0.4291, 0.2477, 0.4859], ["O", 0.8361, 0.8132, 0.0868], ["O", 0.6004, 0.5563, 0.781], ["O", 0.3841, 0.9598, 0.5973], ["O", 0.4181, 0.6813, 0.9543], ["Ti", 0.7347, 0.3263, 0.3236], ["Ti", 0.1946, 0.1366, 0.953], ["Ti", 0.8945, 0.0823, 0.2692], ["Zr", 0.1789, 0.8976, 0.2246], ["O", 0.9851, 0.2081, 0.2314], ["O", 0.0554, 0.3726, 0.7818], ["O", 0.9719, 0.594, 0.9811], ["O", 0.8067, 0.5672, 0.5462], ["O", 0.6065, 0.0907, 0.5204], ["O", 0.982, 0.9382, 0.2525], ["Ti", 0.7483, 0.013, 0.7763], ["Ti", 0.8978, 0.7912, 0.2314], ["O", 0.8647, 0.076, 0.0725], ["O", 0.7311, 0.9871, 0.2307], ["Ti", 0.3586, 0.1656, 0.2021], ["O", 0.0326, 0.6701, 0.7404], ["Zr", 0.9734, 0.6104, 0.4583], ["Zr", 0.4777, 0.0983, 0.8835], ["O", 0.2816, 0.1051, 0.8036], ["O", 0.2713, 0.4259, 0.5886], ["O", 0.7557, 0.1609, 0.3526], ["O", 0.8083, 0.3951, 0.7286]]}, "structure_after_r2scan": {"lattice_angstrom": [[11.178, -0.211, 0.026], [-0.211, 11.302, 0.066], [0.026, 0.066, 11.079]], "sites_fractional": [["Ti", 0.2483, 0.7681, 0.5325], ["Ti", 0.0636, 0.5867, 0.18], ["O", 0.8821, 0.3943, 0.3785], ["O", 0.3772, 0.4764, 0.3999], ["Zr", 0.0653, 0.4308, 0.9644], ["O", 0.5163, 0.412, 0.6324], ["O", 0.2271, 0.1558, 0.5477], ["Ti", 0.9748, 0.0033, 0.9637], ["O", 0.9054, 0.3219, 0.9467], ["O", 0.3071, 0.2935, 0.2826], ["Ti", 0.4302, 0.5276, 0.5491], ["O", 0.7569, 0.3009, 0.1671], ["O", 0.5153, 0.137, 0.2581], ["Zr", 0.3419, 0.5303, 0.9788], ["Zr", 0.6036, 0.7482, 0.3917], ["Ti", 0.8422, 0.3922, 0.5749], ["O", 0.5772, 0.6004, 0.5037], ["O", 0.0693, 0.754, 0.1716], ["O", 0.6285, 0.324, 0.9338], ["O", 0.9336, 0.2443, 0.6108], ["Ti", 0.4807, 0.5019, 0.2645], ["O", 0.966, 0.0766, 0.4256], ["O", 0.4158, 0.4157, 0.8653], ["O", 0.6273, 0.0809, 0.9919], ["O", 0.3699, 0.672, 0.5876], ["O", 0.9568, 0.7732, 0.5138], ["O", 0.003, 0.4654, 0.5713], ["O", 0.542, 0.9148, 0.4011], ["Ti", 0.5582, 0.4002, 0.8065], ["O", 0.9185, 0.6298, 0.2794], ["Zr", 0.7535, 0.2304, 0.0063], ["Ti", 0.2385, 0.0331, 0.6559], ["O", 0.0297, 0.1243, 0.8716], ["Ti", 0.2845, 0.3165, 0.4502], ["Zr", 0.699, 0.6525, 0.6587], ["O", 0.797, 0.9366, 0.9106], ["O", 0.1, 0.517, 0.3276], ["O", 0.262, 0.0592, 0.2548], ["O", 0.122, 0.0155, 0.0444], ["Zr", 0.1438, 0.5114, 0.6812], ["Ti", 0.9207, 0.2715, 0.7851], ["O", 0.5814, 0.855, 0.0817], ["O", 0.792, 0.1602, 0.8191], ["O", 0.5137, 0.6592, 0.2647], ["Ti", 0.7187, 0.9389, 0.0691], ["O", 0.0089, 0.8647, 0.8673], ["O", 0.1772, 0.8608, 0.6456], ["O", 0.5835, 0.9932, 0.7443], ["O", 0.2018, 0.5222, 0.8559], ["O", 0.1698, 0.287, 0.9975], ["Ti", 0.6196, 0.0576, 0.3445], ["O", 0.4162, 0.9391, 0.9082], ["Ti", 0.0213, 0.3579, 0.2966], ["Ti", 0.5552, 0.2549, 0.5797], ["O", 0.6995, 0.32, 0.5118], ["O", 0.2271, 0.8301, 0.3838], ["Ti", 0.9537, 0.7052, 0.8712], ["O", 0.4294, 0.4614, 0.1205], ["O", 0.5314, 0.2208, 0.7435], ["Ti", 0.4298, 0.8265, 0.0215], ["O", 0.8293, 0.7301, 0.7603], ["O", 0.3598, 0.1509, 0.0271], ["O", 0.1456, 0.6403, 0.5345], ["O", 0.999, 0.4274, 0.147], ["O", 0.3106, 0.841, 0.1282], ["O", 0.6215, 0.8044, 0.588], ["O", 0.1128, 0.2918, 0.4267], ["Ti", 0.048, 0.1588, 0.53], ["Zr", 0.986, 0.8595, 0.6629], ["Ti", 0.5378, 0.9481, 0.585], ["O", 0.19, 0.539, 0.0849], ["O", 0.6092, 0.4198, 0.3078], ["O", 0.8398, 0.962, 0.6604], ["O", 0.7661, 0.778, 0.3435], ["O", 0.0675, 0.0367, 0.6488], ["O", 0.4276, 0.2496, 0.4853], ["O", 0.8282, 0.8128, 0.0926], ["O", 0.6211, 0.5554, 0.7825], ["O", 0.3784, 0.9545, 0.5987], ["O", 0.418, 0.6848, 0.9502], ["Ti", 0.7349, 0.326, 0.3238], ["Ti", 0.196, 0.1419, 0.951], ["Ti", 0.8947, 0.0825, 0.2707], ["Zr", 0.1768, 0.8991, 0.2236], ["O", 0.9878, 0.2087, 0.2331], ["O", 0.0561, 0.3732, 0.7812], ["O", 0.976, 0.5926, 0.9863], ["O", 0.8088, 0.56, 0.5494], ["O", 0.5988, 0.0934, 0.521], ["O", 0.9805, 0.9389, 0.2518], ["Ti", 0.7466, 0.0097, 0.7763], ["Ti", 0.8953, 0.7905, 0.235], ["O", 0.8651, 0.0749, 0.0727], ["O", 0.7273, 0.9884, 0.2336], ["Ti", 0.3619, 0.1692, 0.202], ["O", 0.0453, 0.6666, 0.7487], ["Zr", 0.9735, 0.6071, 0.4563], ["Zr", 0.4809, 0.101, 0.8867], ["O", 0.2781, 0.1043, 0.8027], ["O", 0.2742, 0.4257, 0.5901], ["O", 0.7583, 0.1617, 0.3553], ["O", 0.81, 0.384, 0.7319]]}, "run_times": ["r²SCAN and HSE06 on the channel's crystal in our DFT code (8 atoms): 8 s on 16 vCPUs (Intel Xeon).", "melt and quench of the insulator on the channel with PET-MAD, 10 runs (279 atoms): 669 to 2,172 s each on 16 vCPUs (AMD EPYC, Intel Xeon).", "r²SCAN relaxation of the stack in our DFT code, 10 runs (375 atoms): 197 to 633 s each on 16 vCPUs (AMD EPYC, Intel Xeon).", "melt, quench and vibrations of the glass with PET-MAD, on its energy's gradient, 6 runs (102 atoms): 3,363 to 4,327 s each on 4 vCPUs (AMD EPYC).", "r²SCAN relaxation of the glass in our DFT code, 6 runs (102 atoms): 132 to 402 s each on 16 vCPUs (AMD EPYC).", "levels of the glass in our DFT code, once with HSE06 and twice with dielectric-dependent PBE0, 6 runs (102 atoms): 235 to 548 s each on 16 vCPUs (AMD EPYC)."]}